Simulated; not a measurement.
{"formula": "AgMn2Te4", "space_group": "Fd-3m", "property": "magnetic moments under pressure", "method": {"name": "r²SCAN+rVV10, from cells of slightly less and more volume with the shape and atoms relaxed, at 0 K", "program": "dft", "known_error": "In our tests of r²SCAN on three strongly magnetic metals, the net moment's fall with pressure was within 12% of the measured one in two of them, but three times too small in YFe₂, and in 29 crystals whose d ln m/d ln V was 1 or more, another meta-GGA found no magnetic order in half, and typically differed by a factor of two in the rest."}, "notes": ["The values leave out spin–orbit coupling.", "The remaining notes are on the crystal's structure and ground state.", "r²SCAN+rVV10 can give a metal moments that are too large, or that the real one lacks, and can choose the wrong order."], "structure": {"origin_choice": 2, "cell": {"a": 11.519}, "sites": [["Ag", "8a", 0.125, 0.125, 0.125], ["Mn", "16d", 0.5, 0.5, 0.5], ["Te", "32e", 0.2609, 0.2609, 0.2609]], "relaxed_in": "r²SCAN+rVV10", "starting_structure": "a calculated one, made by putting other elements into a structure from the Materials Project or the Crystallography Open Database and relaxing it with the learned potential PET-OMat"}, "values": {"log_moment_slope_with_log_volume": 0.72, "hydrostatic_bulk_modulus_GPa": 53.0}, "ground_state": {"method": "r²SCAN+rVV10", "program": "dft", "energy_above_hull_meV_per_atom": 15, "magnetic_order": "ferromagnetic"}, "notes_on_the_results": {"notes": ["With 2% less and more volume (steps of 0.02 in ln V), and the shape and atoms relaxed, in the same magnetic order, the pressure changes by +1.11 and −1.01 GPa, which is a bulk modulus of 53.0 GPa.", "The integral of the spin density's size, which is 1.35 μB per atom, changes by −1.44% when squeezed and by +1.43% when stretched, so d ln m/d ln V is 0.72. The net moment changes by +0.003 and −0.005 μB per formula unit."]}, "run_times": {"this_property": ["r²SCAN+rVV10 relaxation in a fixed cell, 3 runs (14 atoms, 6×6×6 k-mesh, spin-polarised): from 15 s (2 steps) to 25 s (3 steps) on 16 vCPUs, summing to 62 s."]}}